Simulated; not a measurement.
{"series": "Wet etching by water, with 3 further water molecules: MO₂(OH)–NHMO₂OH", "what_changes": "the element M", "about": "These values are gathered from the members' own records, and the series may have further members that aren't given here. A pair of members is compared in the methods that have both. The methods disagree on it if two put it in opposite orders, each by more than any stated margin, and it's otherwise too close to tell if one is within that margin. Signs are counted likewise. A percentage is null where the mean size is within the margin. Agreement between methods doesn't show that they're right.", "quantities": [{"quantity": "the free-energy barrier at 25 °C, in kJ/mol, as the largest rise from the separate reactants, their complex or an intermediate", "methods_and_checks": ["Each cluster is a free molecule, whose name gives the bond that breaks after a dash, or as atoms 1 and 2 of its SMILES, and one step's rate isn't a film's etch rate. The functionals' values are def2-TZVPD single points by PySCF 2.15.1, in SMD water unless another continuum is named, on B3LYP-D4's structures, which a learned potential proposed, and with B3LYP-D4's vibrations. Any CCSD(T) is Psi4 1.11's DLPNO, with MP2's correction to the basis limit and ωB97M-V's solvation. The separate reactants are the cluster alone, and the etchant with its waters, each at 1 mol/L but for water, which is pure. Every method's barrier is along the path whose top is the lowest found by ωB97M-V, though it may start from a minimum beside that path, and every method's highest free energy is on that same path, which needn't be the lowest by the other methods. These calculations missed their check against measurements. ωB97M-V's barriers are 13 kJ/mol (17%) off on average for molecules in water, and order 49 of 53 clearly different pairs rightly, but its differences are about as far off as the measured ones are large. Against films' etch rates it's 27 kJ/mol (30%) off for Si, Ge and their compounds, and 44 (54%) too low for metals' oxides. It orders only 24 of 35 clear pairs of films rightly, and wrongly makes nitride faster than silica in dilute HF, and Ge slower than Si in H₂O₂.", "A metal starts with at most four neighbours here, fewer than it has in many solids, and so may react far more easily than its film. Its levels include its uptake of water, which is taken to be fast, so they aren't like for like with a nonmetal's. It can take up only the case's own few waters, which it shares with any second metal, so it may still have too few."], "members": [{"member": "MoO₂(OH)–NHMoO₂OH", "note": "Hydrolysis.", "ωB97M-V": 23.7, "PBE0-D3(BJ)": 2.4, "r²SCAN-D4": 6.9, "LC-ωPBE-D3(BJ)": 23.5, "ωB97M-V in C-PCM": 30.0}, {"member": "WO₂(OH)–NHWO₂OH", "note": "Hydrolysis.", "ωB97M-V": 26.9, "PBE0-D3(BJ)": 22.8, "r²SCAN-D4": 23.2, "LC-ωPBE-D3(BJ)": 29.8, "ωB97M-V in C-PCM": 32.9}], "agreement": {"margin": 4.0, "all methods": {"on_each_member's_sign": {"agree": 1, "disagree": 0, "too_close_to_tell": 1}, "on_each_pair's_order": {"agree": 0, "disagree": 0, "too_close_to_tell": 1}}, "PBE0-D3(BJ) against ωB97M-V": {"on_each_member's_sign": {"agree": 1, "disagree": 0, "too_close_to_tell": 1}, "on_each_pair's_order": {"agree": 0, "disagree": 0, "too_close_to_tell": 1}, "mean_difference": -12.7, "mean_absolute_difference_as_percent_of_the_mean_size": 50.2, "mean_absolute_difference_in_changes_between_members_as_percent_of_their_mean_size": null}, "r²SCAN-D4 against ωB97M-V": {"on_each_member's_sign": {"agree": 2, "disagree": 0}, "on_each_pair's_order": {"agree": 0, "disagree": 0, "too_close_to_tell": 1}, "mean_difference": -10.2, "mean_absolute_difference_as_percent_of_the_mean_size": 40.5, "mean_absolute_difference_in_changes_between_members_as_percent_of_their_mean_size": null}, "LC-ωPBE-D3(BJ) against ωB97M-V": {"on_each_member's_sign": {"agree": 2, "disagree": 0}, "on_each_pair's_order": {"agree": 0, "disagree": 0, "too_close_to_tell": 1}, "mean_difference": 1.35, "mean_absolute_difference_as_percent_of_the_mean_size": 6.1, "mean_absolute_difference_in_changes_between_members_as_percent_of_their_mean_size": null}, "ωB97M-V in C-PCM against ωB97M-V": {"on_each_member's_sign": {"agree": 2, "disagree": 0}, "on_each_pair's_order": {"agree": 0, "disagree": 0, "too_close_to_tell": 1}, "mean_difference": 6.15, "mean_absolute_difference_as_percent_of_the_mean_size": 24.3, "mean_absolute_difference_in_changes_between_members_as_percent_of_their_mean_size": null}}}, {"quantity": "the path's highest free energy above the separate reactants at 25 °C, in kJ/mol", "methods_and_checks": ["Each cluster is a free molecule, whose name gives the bond that breaks after a dash, or as atoms 1 and 2 of its SMILES, and one step's rate isn't a film's etch rate. The functionals' values are def2-TZVPD single points by PySCF 2.15.1, in SMD water unless another continuum is named, on B3LYP-D4's structures, which a learned potential proposed, and with B3LYP-D4's vibrations. Any CCSD(T) is Psi4 1.11's DLPNO, with MP2's correction to the basis limit and ωB97M-V's solvation. The separate reactants are the cluster alone, and the etchant with its waters, each at 1 mol/L but for water, which is pure. Every method's barrier is along the path whose top is the lowest found by ωB97M-V, though it may start from a minimum beside that path, and every method's highest free energy is on that same path, which needn't be the lowest by the other methods. These calculations missed their check against measurements. ωB97M-V's barriers are 13 kJ/mol (17%) off on average for molecules in water, and order 49 of 53 clearly different pairs rightly, but its differences are about as far off as the measured ones are large. Against films' etch rates it's 27 kJ/mol (30%) off for Si, Ge and their compounds, and 44 (54%) too low for metals' oxides. It orders only 24 of 35 clear pairs of films rightly, and wrongly makes nitride faster than silica in dilute HF, and Ge slower than Si in H₂O₂.", "A metal starts with at most four neighbours here, fewer than it has in many solids, and so may react far more easily than its film. Its levels include its uptake of water, which is taken to be fast, so they aren't like for like with a nonmetal's. It can take up only the case's own few waters, which it shares with any second metal, so it may still have too few."], "members": [{"member": "MoO₂(OH)–NHMoO₂OH", "ωB97M-V": 1.1, "PBE0-D3(BJ)": -10.8, "r²SCAN-D4": -21.2, "LC-ωPBE-D3(BJ)": -4.9, "ωB97M-V in C-PCM": -1.4}, {"member": "WO₂(OH)–NHWO₂OH", "ωB97M-V": -29.8, "PBE0-D3(BJ)": -13.4, "r²SCAN-D4": -36.0, "LC-ωPBE-D3(BJ)": -33.8, "ωB97M-V in C-PCM": -53.7}], "agreement": {"margin": 4.0, "all methods": {"on_each_member's_sign": {"agree": 1, "disagree": 0, "too_close_to_tell": 1}, "on_each_pair's_order": {"agree": 0, "disagree": 0, "too_close_to_tell": 1}}, "PBE0-D3(BJ) against ωB97M-V": {"on_each_member's_sign": {"agree": 1, "disagree": 0, "too_close_to_tell": 1}, "on_each_pair's_order": {"agree": 0, "disagree": 0, "too_close_to_tell": 1}, "mean_difference": 2.25, "mean_absolute_difference_as_percent_of_the_mean_size": 91.6, "mean_absolute_difference_in_changes_between_members_as_percent_of_their_mean_size": 91.6}, "r²SCAN-D4 against ωB97M-V": {"on_each_member's_sign": {"agree": 1, "disagree": 0, "too_close_to_tell": 1}, "on_each_pair's_order": {"agree": 1, "disagree": 0}, "mean_difference": -14.2, "mean_absolute_difference_as_percent_of_the_mean_size": 92.2, "mean_absolute_difference_in_changes_between_members_as_percent_of_their_mean_size": 52.1}, "LC-ωPBE-D3(BJ) against ωB97M-V": {"on_each_member's_sign": {"agree": 1, "disagree": 0, "too_close_to_tell": 1}, "on_each_pair's_order": {"agree": 1, "disagree": 0}, "mean_difference": -5.0, "mean_absolute_difference_as_percent_of_the_mean_size": 32.4, "mean_absolute_difference_in_changes_between_members_as_percent_of_their_mean_size": 6.5}, "ωB97M-V in C-PCM against ωB97M-V": {"on_each_member's_sign": {"agree": 1, "disagree": 0, "too_close_to_tell": 1}, "on_each_pair's_order": {"agree": 1, "disagree": 0}, "mean_difference": -13.2, "mean_absolute_difference_as_percent_of_the_mean_size": 85.4, "mean_absolute_difference_in_changes_between_members_as_percent_of_their_mean_size": 69.3}}}, {"quantity": "the free energy of the whole reaction with the neutral reagent, between separate molecules with no explicit water at 25 °C, in kJ/mol", "methods_and_checks": ["Each cluster is a free molecule, whose name gives the bond that breaks after a dash, or as atoms 1 and 2 of its SMILES, and one step's rate isn't a film's etch rate. The functionals' values are def2-TZVPD single points by PySCF 2.15.1, in SMD water unless another continuum is named, on B3LYP-D4's structures, which a learned potential proposed, and with B3LYP-D4's vibrations. Any CCSD(T) is Psi4 1.11's DLPNO, with MP2's correction to the basis limit and ωB97M-V's solvation. The separate reactants are the cluster alone, and the etchant with its waters, each at 1 mol/L but for water, which is pure.", "Against eight measured equilibria, ωB97M-V's net reactions are 28 kJ/mol (109%) too favourable for the four in which HF replaces a borate's OH, and 6 (47%) off on average for the rest."], "members": [{"member": "MoO₂(OH)–NHMoO₂OH", "note": "The form of [NH2][Mo](=[O])(=[O])[OH] that is used has NH₃(Mo) and O(Mo) in place of the named form's NH₂(Mo) and OH(Mo), since none was found that is clearly lower by ωB97M-V.", "ωB97M-V": -64.9, "PBE0-D3(BJ)": -60.1, "r²SCAN-D4": -68.0, "LC-ωPBE-D3(BJ)": -65.4, "CCSD(T)": -68.4, "ωB97M-V in C-PCM": -64.5}, {"member": "WO₂(OH)–NHWO₂OH", "note": "The form of [NH2][W](=[O])(=[O])[OH] that is used has NH₃(W) and O(W) in place of the named form's NH₂(W) and OH(W), since none was found that is clearly lower by ωB97M-V.", "ωB97M-V": -50.4, "PBE0-D3(BJ)": -48.0, "r²SCAN-D4": -55.8, "LC-ωPBE-D3(BJ)": -50.9, "CCSD(T)": -55.1, "ωB97M-V in C-PCM": -48.9}], "agreement": {"margin": 4.0, "all methods": {"on_each_member's_sign": {"agree": 2, "disagree": 0}, "on_each_pair's_order": {"agree": 1, "disagree": 0}}, "PBE0-D3(BJ) against ωB97M-V": {"on_each_member's_sign": {"agree": 2, "disagree": 0}, "on_each_pair's_order": {"agree": 1, "disagree": 0}, "mean_difference": 3.6, "mean_absolute_difference_as_percent_of_the_mean_size": 6.2, "mean_absolute_difference_in_changes_between_members_as_percent_of_their_mean_size": 16.6}, "r²SCAN-D4 against ωB97M-V": {"on_each_member's_sign": {"agree": 2, "disagree": 0}, "on_each_pair's_order": {"agree": 1, "disagree": 0}, "mean_difference": -4.25, "mean_absolute_difference_as_percent_of_the_mean_size": 7.4, "mean_absolute_difference_in_changes_between_members_as_percent_of_their_mean_size": 15.9}, "LC-ωPBE-D3(BJ) against ωB97M-V": {"on_each_member's_sign": {"agree": 2, "disagree": 0}, "on_each_pair's_order": {"agree": 1, "disagree": 0}, "mean_difference": -0.5, "mean_absolute_difference_as_percent_of_the_mean_size": 0.9, "mean_absolute_difference_in_changes_between_members_as_percent_of_their_mean_size": 0.0}, "CCSD(T) against ωB97M-V": {"on_each_member's_sign": {"agree": 2, "disagree": 0}, "on_each_pair's_order": {"agree": 1, "disagree": 0}, "mean_difference": -4.1, "mean_absolute_difference_as_percent_of_the_mean_size": 7.1, "mean_absolute_difference_in_changes_between_members_as_percent_of_their_mean_size": 8.3}, "ωB97M-V in C-PCM against ωB97M-V": {"on_each_member's_sign": {"agree": 2, "disagree": 0}, "on_each_pair's_order": {"agree": 1, "disagree": 0}, "mean_difference": 0.95, "mean_absolute_difference_as_percent_of_the_mean_size": 1.6, "mean_absolute_difference_in_changes_between_members_as_percent_of_their_mean_size": 7.6}}}]}